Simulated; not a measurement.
{"formula": "HgNpCl5", "space_group": "P-1", "property": "magnetic ground state among collinear orders", "method": {"name": "r²SCAN+rVV10", "program": "dft", "known_error": "On compounds of Ce, Yb and the actinides in our tests, it told rightly whether a magnet has a net moment or is an antiferromagnet in 29 of 41, and gave moments to 30 of 43 that have no magnetic order."}, "notes": ["The moments are spins alone, and a site's is that within a sphere whose radius is about 0.4 of its atom's shortest bond.", "A label such as Np1 counts that element's sites, in the structure's order.", "The values with spin–orbit coupling rest on a further run, with no atom moved and the spins started along c. All the others leave it out. A small change in an actinide's spin doesn't show that the coupling matters little.", "A partly filled 5f shell has several states in r²SCAN, and a calculation can end in one that is up to 0.1 eV per atom above the lowest, with another gap and another ranking of the magnetic orders.", "The moments on neptunium are the spins alone, without the orbital moment, which opposes the spin and is usually as large or larger. The real moments on neptunium, and their order, may be quite different, or they may vanish.", "r²SCAN puts the filled 5f levels of neptunium too high and the empty ones too low, so the real gap may be much wider than r²SCAN's, as it was by 1.5 to 2 eV in our tests of three dioxides."], "caution": "Some of these results are doubtful; see the notes after them.", "values": {"magnetic_order": "ferromagnetic", "kind_of_order_is_decided_in_this_method": false, "net_moment_μB_per_formula_unit": 3.0, "magnetisation_T": 0.17, "site_moments_μB": {"Np1": 2.84, "Np2": 2.83, "Cl3": -0.04}, "with_spin_orbit": {"sizes_of_spin_moments_μB": {"Np": 2.69}, "net_spin_moment_μB_per_formula_unit": 2.87}, "without_it_on_the_same_k_points": {"sizes_of_spin_moments_μB": {"Np": 2.84}, "net_spin_moment_μB_per_formula_unit": 3.0}, "list_of_orders": [{"order": "spins opposed in none of the Np1–Np2 pairs at 4.83 Å, all of the Np1–Np1 pairs at 6.28 Å and none of the Np1–Np2 pairs at 7.19 Å", "energy_meV_per_magnetic_atom": 0.0}, {"order": "parallel spins", "energy_meV_per_magnetic_atom": 0}, {"order": "spins opposed in none of the Np1–Np2 pairs at 4.83 Å, none of the Np1–Np1 pairs at 6.28 Å and all of the Np1–Np2 pairs at 7.19 Å", "energy_meV_per_magnetic_atom": 0.1}, {"order": "spins opposed in all of the Np1–Np2 pairs at 4.83 Å, all of the Np1–Np1 pairs at 6.28 Å and all of the Np1–Np2 pairs at 7.19 Å", "energy_meV_per_magnetic_atom": 2.2}]}, "structure": {"cell": {"a": 6.281, "b": 8.07, "c": 9.212, "alpha": 67.65, "beta": 79.26, "gamma": 76.22}, "sites": [["Hg", "2i", 0.4329, 0.3849, 0.1316], ["Np", "1a", 0, 0, 0], ["Np", "1g", 0, 0.5, 0.5], ["Cl", "2i", 0.0488, 0.2627, 0.0733], ["Cl", "2i", 0.1886, 0.7563, 0.261], ["Cl", "2i", 0.2649, 0.5007, 0.6727], ["Cl", "2i", 0.2857, 0.2405, 0.4161], ["Cl", "2i", 0.3796, 0.9887, 0.8362]], "relaxed_in": "r²SCAN+rVV10", "starting_structure": "a calculated one from the Alexandria database"}, "ground_state": {"method": "r²SCAN+rVV10", "program": "dft", "energy_above_hull_meV_per_atom": 72}, "notes_on_the_results": {"notes": ["By their coarse meshes of k-points, the list's energies can be several meV off.", "The crystal's relaxation moved far from the starting structure.", "The magnetic order is undecided, since the lowest states are too close to rank with confidence. One of them has opposed spins and no net moment, and the values are for another.", "This is the lowest state found from 17 collinear starts. The list's distances and energies, per Np, are from rougher runs with fewer k-points, on the structure relaxed from parallel spins. With the full k-points, and relaxed only where that promised a gain, the best other state lies 0.1 meV per Np higher. In the rougher runs, an opposed order at +2.2 meV per Np has a gap in r²SCAN+rVV10 that is 0.11 eV wider than parallel spins'. The list leaves out further states, from +0.3 up."]}}